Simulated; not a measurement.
{"formula": "CsRbGa2Cl8", "space_group": "R-3", "property": "refractive index and optical absorption", "method": {"name": "r²SCAN+rVV10 by independent particles, moved to HSE06's gap, without excitons, local fields, phonons or spin–orbit coupling", "program": "dft", "known_error": "In our tests on 54 crystals with direct gaps over 1.2 eV, it missed the refractive index measured below the gap by 3% on average, while Abbe numbers were about a quarter too high, and absorption near the edge was often only half the measured."}, "notes": ["The onsets rest on HSE06's gap, which is too narrow in such halides, and leave out excitons, which lower a real edge and so take back part of that error. In our tests on five, that gap lay from 1.5 eV under the measured edge of absorption to 0.3 above it.", "The remaining notes are on the crystal's structure and ground state.", "The gap of a halide in r²SCAN+rVV10 is typically 25 to 35% too narrow, by our tests."], "structure": {"cell": {"a": 6.777, "c": 28.083}, "sites": [["Cs", "3a", 0, 0, 0], ["Rb", "3b", 0, 0, 0.5], ["Ga", "6c", 0, 0, 0.2577], ["Cl", "6c", 0, 0, 0.3354], ["Cl", "18f", 0.0002, 0.4085, 0.4356]], "relaxed_in": "r²SCAN+rVV10", "starting_structure": "a calculated one from the Alexandria database"}, "values": {"refractive_index_at_long_wavelengths": 1.64, "electronic_permittivity": 2.68, "refractive_index_at_589_nm": 1.66, "birefringence_at_long_wavelengths": 0.0, "birefringence_at_589_nm": 0.0, "abbe_number": 47, "onset_of_direct_absorption_at_1_per_μm_eV": 6.28, "onset_above_band_gap_eV": 0.06, "onset_of_direct_absorption_at_10_per_μm_eV": 6.67, "direct_absorption_at_589_nm_per_μm": 0, "efficiency_of_an_ideal_solar_cell_0.5_μm_thick_by_direct_absorption_percent": 0.0}, "ground_state": {"method": "r²SCAN+rVV10", "program": "dft", "energy_above_hull_meV_per_atom": 8, "magnetic_order": "none"}, "notes_on_the_results": {"notes": ["Every transition is moved up by 0.90 eV, which makes the least direct gap 6.21 eV, as in HSE06. That is also its band gap.", "The transition across r²SCAN+rVV10's least direct gap, at Γ, is allowed: its Kane energy 2|p|²/m is 1.51 eV, as a mean over polarisations (2.3 across c and 0.00 along c). That is summed over the 2 transitions within about 0.03 eV of the lowest.", "The polarisations' onsets lie close together: their spread, from where one reaches 1 per μm to where all do, is 0.08 eV.", "Up to 13 eV, the mean ε₂, smoothed by 0.1 eV, has peaks of 1.8 at 7.1 eV, 5.8 at 9.1 eV and 4.0 at 10.7 eV."]}, "run_times": {"this_property": ["HSE06 single point with band energies (12 atoms, 16 k-points, bands at 2 k-points): 12 s on 16 vCPUs (Intel Xeon).", "r²SCAN+rVV10 single point with independent-particle optics (12 atoms, 49 k-points, 115 bands, k·p interpolation between the k-points): 47 s on 4 vCPUs (Intel Xeon).", "r²SCAN+rVV10 single point with independent-particle optics (12 atoms, 49 k-points, 1 k-point for the optics, 36 empty bands): 38 s on 4 vCPUs (Intel Xeon).", "Together these used 8.9 vCPU-minutes."]}}